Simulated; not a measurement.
{"material": "Al0.67Sc0.33N with Ca on 4.17% of the cation sites and Ti on 4.17% of the cation sites, stress-free", "series": ["Wurtzites with 2 Ca on cation sites and 2 Ti on cation sites, in a cell of 48 formula units, stress-free: the host changes", "Al0.67Sc0.33N with 2 X on cation sites and 2 Ti on cation sites, in a cell of 48 formula units, stress-free: the element X changes", "Al0.67Sc0.33N with n Ca on cation sites and n Ti on cation sites, in a cell of 48 formula units, stress-free: the number n changes", "Al0.67Sc0.33N with 2 Ca on cation sites and 2 X on cation sites, in a cell of 48 formula units, stress-free: the element X changes"], "method": "Plane-wave PAW DFT in our DFT code, with static nuclei, in a neutral periodic cell of 48 formula units, Al28Sc16Ti2Ca2N48. Structures were searched with the learned potential PET-MAD, which also proposed the steps, and relaxed on r²SCAN+rVV10's forces at the k-point (¼, ¼, ¼). Values in r²SCAN, PBEsol and LDA are each relaxed again in that functional, on its own lattice, and HSE06's are single points on the r²SCAN+rVV10 structures. Energies, gaps and charges are taken on four k-points that include Γ, after a search for lower electronic states, which also tries spin in the main method, and in the others if the gap is narrow. A gap is between the last filled and the first empty level there, a defect's included. The smooth cutoff is centred at 570 eV, or 510 eV in HSE06. The cell's size and c/a are free, and it keeps its hexagonal shape. The cations are in one fixed quasi-random arrangement. Coordinations are Hoppe's effective ones, with their weighted bond lengths. The dopants' and vacancies' sites aren't searched again in the reversed state, so it can differ in energy. Uniform reversal is a climbing elastic band on which the columns of atoms along c are held in step. The atoms are otherwise free. A barrier is its top over the starting state. That top wasn't tested for a second unstable direction, so a lower way may lie beside it. The polarisation is half the charge that a reversal moves along c, by Berry phases. Those phases, and the images' and the reversed state's energies, are at (¼, ¼, ¼). The steepest slope is the field along c at which the band's own path would run downhill throughout. Nothing is relaxed in a field, so it only estimates the intrinsic coercive field. Real films switch by nuclei and moving walls, at lower fields. The free path holds no atoms, and its barrier depends on the cell's size. It was searched with PET-MAD, on which its way between the saddles rests. The other methods have only the saddle that is highest in the main one.", "known_errors": ["The checks against measurements give mean differences, for r²SCAN+rVV10 unless another method is named. Our marks were set beforehand. A value's is in brackets, and changes between compositions or stresses have to be within 50% of their size, with 80% going the right way.", "The polarisation, against the remanent one of AlScN, AlBN, AlYN, AlGdN, GaScN and ZnMgO films: 7% off on 15 values (mark 10%); the changes are 37% off; 6 of 6 go the right way. This met our marks.", "The steepest slope of a uniform reversal's energy against its polarisation, in stress-free cells, against alloy films' coercive fields: 4.0 times as large on 9 values (mark 50%). This missed our marks. In clamped AlScN it's 6 times. Films switch by nuclei and moving walls.", "That slope's relative changes, against those of coercive fields: the changes are 39% off; 12 of 14 go the right way. This met our marks.", "Barriers have no measured values. Other dopants weren't checked, nor the effects of vacancies.", "VASP's r²SCAN+rVV10 differs by 1% on 6 barriers (of 228 meV per formula unit on average).", "In undoped crystals, on 24 barriers (of 409 meV per formula unit on average), the differences from the RPA are 3% for r²SCAN+rVV10, 4% for r²SCAN, 8% for PBEsol, 4% for LDA and 2% for HSE06.", "The free path is searched twice, the second time harder, and the lower sound one is kept. ", "Our DFT code warns that the Berry phases' mesh is coarse, but 2×2×4 k-points changed 7 polarisations by 0.2% at most.", "Another quasi-random arrangement of the dopants changed 12 uniform barriers by 4% on average, and 19 meV per formula unit at most."], "doubts": ["Some of these results are doubtful; see the notes after them."], "starting_state": {"r²SCAN+rVV10": {"a_A": 3.303, "c_A": 5.005, "c_over_a": 1.515, "mean_u": 0.398, "least_and_most_buckling_of_a_column_A": [0.33, 0.63], "volume_per_cation_site_A3": 23.64, "by_element": {"Al": {"coordination": 4.0, "bond_A": 1.911, "bader_charge_e": 2.49}, "Sc": {"coordination": 4.0, "bond_A": 2.078, "bader_charge_e": 1.88}, "Ti": {"coordination": 3.9, "bond_A": 1.939, "bader_charge_e": 2.03}, "Ca": {"coordination": 4.0, "bond_A": 2.254, "bader_charge_e": 1.42}, "N": {"coordination": 3.7, "bond_A": 1.958, "bader_charge_e": -2.22}}}, "gap_eV": {"r²SCAN+rVV10": 2.8, "HSE06": 3.71}}, "uniform_reversal": {"by the layered hexagonal structure": {"motion": "Each buckled layer flattens, and buckles the other way.", "barrier_meV_per_formula_unit": {"r²SCAN+rVV10": 67.0, "r²SCAN": 75.7, "PBEsol": 43.9, "LDA": 37.2, "HSE06": 67.3}, "polarisation_uC_per_cm2": {"r²SCAN+rVV10": 106.2, "r²SCAN": 107.3, "PBEsol": 103.6, "LDA": 103.0}, "steepest_slope_as_a_field_there_and_back_MV_per_cm": {"r²SCAN+rVV10": [10.4, 9.5], "r²SCAN": [11.7, 10.9], "PBEsol": [7.0, 6.4], "LDA": [6.1, 5.3]}, "reversed_state's_energy_meV_per_formula_unit": {"r²SCAN+rVV10": 13.6, "r²SCAN": 13.1, "PBEsol": 13.1, "LDA": 14.0}, "r²SCAN+rVV10": {"anions'_mean_travel_against_the_cations_A": 1.024, "effective_charge_of_an_anion_over_that_travel_e": -3.06, "images": {"charge_switched_uC_per_cm2": [0.0, 7.3, 16.5, 28.6, 45.4, 65.8, 111.8, 150.3, 167.5, 183.6, 195.9, 205.1, 212.4], "energy_meV_per_formula_unit": [0.0, 5.2, 18.5, 36.4, 53.5, 59.9, 55.0, 66.4, 61.5, 47.1, 30.7, 18.4, 13.6], "largest_force_left_eV_per_A": 0.04}}, "top": {"r²SCAN+rVV10": {"a_A": 3.432, "c_A": 4.456, "c_over_a": 1.299, "mean_u": 0.5389, "least_and_most_buckling_of_a_column_A": [-0.21, -0.11], "volume_per_cation_site_A3": 22.73, "by_element": {"Al": {"coordination": 4.1, "bond_A": 1.947, "bader_charge_e": 2.5}, "Sc": {"coordination": 4.5, "bond_A": 2.107, "bader_charge_e": 1.88}, "Ti": {"coordination": 4.2, "bond_A": 1.97, "bader_charge_e": 2.04}, "Ca": {"coordination": 4.7, "bond_A": 2.255, "bader_charge_e": 1.39}, "N": {"coordination": 4.1, "bond_A": 1.997, "bader_charge_e": -2.23}}}, "gap_eV": {"r²SCAN+rVV10": 1.64, "HSE06": 2.48}}}}, "lowest_free_path_found": {"search": "PET-MAD relaxed 10 paths, towards 1 reversed state. The one that was kept, by its r²SCAN+rVV10 top, began as the route by the layered hexagonal structure, taken as a moving front. It has 2 high summits in PET-MAD, of which r²SCAN+rVV10 refined 1.", "barrier_meV_per_formula_unit": {"r²SCAN+rVV10": 54.2, "r²SCAN": 64.6, "HSE06": 54.3}, "note": "Its columns are in step at its top, as at a saddle of uniform reversal, though a single atom can lead the motion there. That top is lower than the bands above found.", "r²SCAN+rVV10": {"barrier_eV_per_cell": 2.6, "columns_at_the_top": {"under a fifth of the way": 0, "on their way": 24, "over four fifths of the way": 0}}, "top": {"r²SCAN+rVV10": {"a_A": 3.47, "c_A": 4.309, "c_over_a": 1.242, "mean_u": 0.5023, "least_and_most_buckling_of_a_column_A": [-0.07, 0.05], "volume_per_cation_site_A3": 22.46, "by_element": {"Al": {"coordination": 4.5, "bond_A": 1.98, "bader_charge_e": 2.51}, "Sc": {"coordination": 4.8, "bond_A": 2.117, "bader_charge_e": 1.88}, "Ti": {"coordination": 4.8, "bond_A": 2.006, "bader_charge_e": 2.06}, "Ca": {"coordination": 4.9, "bond_A": 2.261, "bader_charge_e": 1.39}, "N": {"coordination": 4.5, "bond_A": 2.027, "bader_charge_e": -2.23}}}, "gap_eV": {"r²SCAN+rVV10": 1.39, "HSE06": 2.21}}}, "changes": {"from": "AlN with Sc on 33.3% of the cation sites, stress-free", "the barrier to uniform reversal by the layered hexagonal structure, in meV per formula unit": {"r²SCAN+rVV10": -14.8, "r²SCAN": -15.5, "PBEsol": -8.8, "LDA": -8.8, "HSE06": -13.0, "methods_agree_on_the_sign": "yes"}, "the barrier on the lowest free path found, in meV per formula unit": {"r²SCAN+rVV10": -5.8, "r²SCAN": 6.5, "HSE06": -2.6, "methods_agree_on_the_sign": "no among these, but there is no value in PBEsol and LDA", "note": "The two paths differ in kind, as only one has its rows in step at its top."}, "the polarisation that reverses by the layered hexagonal structure, in μC/cm²": {"r²SCAN+rVV10": -4.3, "r²SCAN": -4.0, "PBEsol": -4.8, "LDA": -5.6, "methods_agree_on_the_sign": "yes"}}, "r²SCAN+rVV10_structure_at_the_top_by_the_layered_hexagonal_structure": {"cell_A": [[10.295, 0.0, 0.0], [0.0, 11.888, 0.0], [0.0, 0.0, 8.913]], "fractional_positions": {"Al": "0.9982 0.0075 0.9606; 0.1596 0.2469 0.9659; 0.9978 0.1590 0.2142; 0.9958 0.0058 0.4659; 0.1600 0.2422 0.4614; 0.9954 0.1623 0.7123; 0.1617 0.9267 0.2155; 0.9929 0.4953 0.4563; 0.9929 0.6717 0.7094; 0.1581 0.9221 0.7100; 0.3292 0.1654 0.2105; 0.4999 0.4136 0.2086; 0.5033 0.2490 0.4568; 0.3315 0.4953 0.9595; 0.5026 0.7534 0.9534; 0.4999 0.9202 0.2151; 0.5064 0.7564 0.4740; 0.5067 0.9187 0.7123; 0.8377 0.2389 0.9554; 0.6709 0.1619 0.2254; 0.6672 0.9994 0.4585; 0.8345 0.2391 0.4728; 0.6677 0.1592 0.7037; 0.8353 0.9278 0.2241; 0.6686 0.4986 0.4620; 0.8301 0.7577 0.4666; 0.6744 0.6759 0.7035; 0.8333 0.9248 0.7028", "Sc": "0.1713 0.4045 0.2192; 0.0015 0.4939 0.9712; 0.1641 0.7562 0.9643; 0.1626 0.7563 0.4665; 0.3277 0.9972 0.9671; 0.5044 0.2461 0.9805; 0.3353 0.0021 0.4662; 0.3328 0.1690 0.7203; 0.5104 0.4109 0.7234; 0.3424 0.6704 0.2168; 0.3404 0.4943 0.4707; 0.3366 0.6706 0.7176; 0.6694 0.0000 0.9731; 0.8282 0.3971 0.2173; 0.8330 0.7646 0.9617; 0.6632 0.6769 0.2265", "Ti": "0.1577 0.4103 0.7092; 0.8343 0.4129 0.7089", "Ca": "0.9953 0.6700 0.2187; 0.6709 0.5079 0.9732", "N": "0.0000 0.0033 0.2402; 0.1619 0.2307 0.2368; 0.0002 0.1652 0.4912; 0.1526 0.4060 0.4878; 0.9961 0.0030 0.7312; 0.1491 0.2503 0.7362; 0.9998 0.1664 0.9801; 0.1760 0.4077 0.9780; 0.9977 0.4834 0.2388; 0.1808 0.7706 0.2328; 0.9858 0.6570 0.4963; 0.1532 0.9293 0.4872; 0.9965 0.4983 0.7269; 0.1562 0.7596 0.7263; 0.9965 0.6655 0.9648; 0.1497 0.9276 0.9850; 0.3343 0.0043 0.2312; 0.4997 0.2464 0.2351; 0.3327 0.1814 0.4827; 0.5156 0.4071 0.4888; 0.3328 0.9905 0.7294; 0.5151 0.2391 0.7374; 0.3194 0.1719 0.9858; 0.4835 0.4154 0.9842; 0.3432 0.4916 0.2382; 0.4993 0.7680 0.2491; 0.3452 0.6708 0.4850; 0.5128 0.9169 0.4887; 0.3225 0.4891 0.7294; 0.5144 0.7579 0.7253; 0.3456 0.6596 0.9734; 0.4960 0.9076 0.9854; 0.6626 0.0017 0.2378; 0.8364 0.2268 0.2501; 0.6638 0.1630 0.4784; 0.8340 0.4074 0.4876; 0.6692 0.0008 0.7299; 0.8297 0.2392 0.7212; 0.6827 0.1697 0.9965; 0.8441 0.3921 0.9764; 0.6573 0.4925 0.2468; 0.8225 0.7746 0.2490; 0.6677 0.6671 0.4857; 0.8332 0.9269 0.4821; 0.6869 0.5100 0.7181; 0.8329 0.7622 0.7172; 0.6603 0.6905 0.9849; 0.8463 0.9329 0.9925"}}, "notes_on_the_results": {"doubts": ["The free path reaches the same state as the route by the layered hexagonal structure over a lower top whose rows are also in step, so that band's barrier may be only an upper bound. The rest of the free path needn't be uniform, though.", "In PBEsol and LDA no saddle was found near the free path's top, so it has no value there."]}, "run_times": ["one route's r²SCAN+rVV10 relaxations and elastic bands in our DFT code, with starts and steps from PET-MAD (96 atoms): 675 s on 8 vCPUs (AMD EPYC 9755).", "a search for paths with PET-MAD, and its r²SCAN+rVV10 saddles in our DFT code, 2 runs (96 atoms): 1,808 to 6,234 s each on 16 vCPUs (AMD EPYC 9755, Intel Xeon 6975P-C).", "r²SCAN+rVV10 single points in our DFT code, with a search for lower electronic states and Bader charges (96 atoms): 925 s on 8 vCPUs (AMD EPYC 9755).", "the phases, bands and saddle relaxed again in r²SCAN, in our DFT code, with steps from PET-MAD (96 atoms): 693 s on 8 vCPUs (AMD EPYC 9755).", "r²SCAN single points in our DFT code, with a search for lower electronic states (96 atoms): 404 s on 8 vCPUs (AMD EPYC 9755).", "the phases, bands and saddle relaxed again in PBEsol, in our DFT code, with steps from PET-MAD (96 atoms): 481 s on 8 vCPUs (AMD EPYC 9755).", "PBEsol single points in our DFT code, with a search for lower electronic states (96 atoms): 91 s on 8 vCPUs (AMD EPYC 9755).", "the phases, bands and saddle relaxed again in LDA, in our DFT code, with steps from PET-MAD (96 atoms): 498 s on 8 vCPUs (AMD EPYC 9755).", "LDA single points in our DFT code, with a search for lower electronic states (96 atoms): 90 s on 8 vCPUs (AMD EPYC 9755).", "HSE06 single points in our DFT code, with a search for lower electronic states (96 atoms): 56 s on one H100.", "r²SCAN+rVV10 single points in our DFT code, with a search for lower electronic states and Berry phases (96 atoms): 506 s on 8 vCPUs (AMD EPYC 9755).", "r²SCAN single points in our DFT code, with a search for lower electronic states and Berry phases (96 atoms): 513 s on 8 vCPUs (AMD EPYC 9755).", "PBEsol single points in our DFT code, with a search for lower electronic states and Berry phases (96 atoms): 119 s on 8 vCPUs (AMD EPYC 9755).", "LDA single points in our DFT code, with a search for lower electronic states and Berry phases (96 atoms): 110 s on 8 vCPUs (AMD EPYC 9755)."]}